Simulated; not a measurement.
{"formula": "C7H24NNaO5S2", "space_group": "P-1", "property": "refractive index and optical absorption", "method": {"name": "r²SCAN+rVV10 by independent particles, moved to HSE06's gap, without excitons, local fields, phonons or spin–orbit coupling", "program": "dft", "known_error": "In our tests on three crystals of molecules or rare-gas atoms the refractive index was 6 to 9% too high, partly because their relaxed cells are denser than the measured ones."}, "notes": ["Local fields, which are strong in a molecule or a molecular ion, would lower the index most along its bonds, and can halve the birefringence, though they hardly changed a carbonate's.", "The onsets rest on HSE06's gap, which is too narrow in such crystals, and leave out excitons, which lower a real edge and so take back much of that error, or reverse it. In our two tests, that gap lay 0.3 and 0.4 eV above the measured edge of absorption.", "Coordinates of k are in the reciprocal axes of the conventional cell.", "The remaining notes are on the crystal's structure and ground state.", "In a crystal of molecules, the gap in r²SCAN+rVV10 was typically 35 to 45% narrower than by G₀W₀ in our tests."], "caution": "Some of these results are doubtful; see the notes after them.", "values": {"refractive_index_at_long_wavelengths": 1.64, "electronic_permittivity": 2.7, "refractive_index_at_589_nm": 1.67, "refractive_index_at_589_nm_by_polarisation": {"at 30° from a": 1.58, "at 17° from c": 1.7, "at 40° from b": 1.73}, "birefringence_at_long_wavelengths": 0.126, "birefringence_at_589_nm": 0.15, "abbe_number": 28, "onset_of_direct_absorption_at_1_per_μm_eV": 4.13, "onset_above_band_gap_eV": 0.32, "onset_of_direct_absorption_at_10_per_μm_eV": 4.63, "direct_absorption_at_589_nm_per_μm": 0, "efficiency_of_an_ideal_solar_cell_0.5_μm_thick_by_direct_absorption_percent": 0.0}, "structure": {"cell": {"a": 5.836, "b": 7.58, "c": 17.011, "alpha": 93.38, "beta": 95.96, "gamma": 105.69}, "sites": [["Na", "2i", 0.0043, 0.1661, 0.0712], ["C", "2i", 0.0476, 0.264, 0.5342], ["C", "2i", 0.1847, 0.2934, 0.7209], ["C", "2i", 0.2634, 0.4455, 0.3289], ["C", "2i", 0.2937, 0.3, 0.582], ["C", "2i", 0.3959, 0.136, 0.5758], ["C", "2i", 0.407, 0.7061, 0.6362], ["C", "2i", 0.4846, 0.5628, 0.6829], ["O", "2i", 0.2188, 0.473, 0.1171], ["O", "2i", 0.2226, 0.1461, 0.9644], ["O", "2i", 0.2439, 0.8418, 0.8224], ["O", "2i", 0.2678, 0.02, 0.1414], ["O", "2i", 0.2833, 0.7674, 0.0217], ["N", "2i", 0.3085, 0.3791, 0.6652], ["H", "2i", -0.0204, 0.3842, 0.5399], ["H", "2i", 0.0815, 0.8535, 0.4472], ["H", "2i", 0.0648, 0.2348, 0.4717], ["H", "2i", 0.132, 0.5326, 0.1513], ["H", "2i", 0.1384, 0.3117, 0.3078], ["H", "2i", 0.1767, 0.903, 0.7805], ["H", "2i", 0.1969, 0.2108, 0.9179], ["H", "2i", 0.1964, 0.9721, 0.1884], ["H", "2i", 0.2119, 0.5507, 0.2958], ["H", "2i", 0.2148, 0.7124, 0.8036], ["H", "2i", 0.2438, 0.473, 0.3913], ["H", "2i", 0.251, 0.6493, 0.0446], ["H", "2i", 0.2289, 0.7131, 0.6475], ["H", "2i", 0.2754, 0.0144, 0.5948], ["H", "2i", 0.2708, 0.8539, 0.0656], ["H", "2i", 0.3857, 0.5068, 0.142], ["H", "2i", 0.3981, 0.1725, 0.9743], ["H", "2i", 0.4177, 0.1078, 0.5137], ["H", "2i", 0.4409, 0.0699, 0.1581], ["H", "2i", 0.4131, 0.4107, 0.5553], ["H", "2i", 0.4035, 0.6789, 0.5721], ["H", "2i", 0.4294, 0.8361, 0.3886], ["H", "2i", 0.4664, 0.159, 0.3459], ["H", "2i", 0.4846, 0.6003, 0.7456], ["S", "2i", 0.0085, 0.9234, 0.2985], ["S", "2i", 0.2138, 0.4045, 0.8157]], "relaxed_in": "r²SCAN+rVV10", "starting_structure": "a measured one from the Crystallography Open Database"}, "ground_state": {"method": "r²SCAN+rVV10", "program": "dft", "energy_above_hull_meV_per_atom": 58, "magnetic_order": "none"}, "notes_on_the_results": {"notes": ["Every transition is moved up by 0.86 eV, which makes the least direct gap 3.81 eV, as in HSE06. That is also its band gap.", "The transition across r²SCAN+rVV10's least direct gap, at the zone-boundary point k = (−0.5, 0.5, 0.5), is forbidden or nearly so: its Kane energy 2|p|²/m is under 0.01 eV. The first transition at that point whose mean Kane energy is 1 eV or more lies 0.75 eV higher.", "Direct absorption that is under 1 per μm, but can still matter in a thick piece, begins at the least direct gap of 3.81 eV.", "Some polarisation reaches 1 per μm at 4.04 eV, but from 4.24 to 4.52 eV none does, and only at 5.14 eV do they all. The first polarisation lies at 27° from b and the last at 31° from a, 78° apart. In between, the strongest absorption falls back to 0.00 per μm, at 4.40 eV.", "Up to 11 eV, the mean ε₂, smoothed by 0.1 eV, has peaks of 2.6 at 4.9 eV, 0.94 at 7.2 eV and 2.5 at 9.4 eV.", "A weaker band lies below the main absorption, and the onset at 1 per μm may be either's.", "The remaining notes are on the crystal's structure and ground state.", "Its volume ends 6% smaller than in the measured structure from which it began. The calculation leaves out thermal and zero-point expansion."]}, "run_times": {"this_property": ["HSE06 single point with band energies (80 atoms, 12 k-points, bands at 7 k-points): 20 s on 32 vCPUs (AMD EPYC).", "r²SCAN+rVV10 single point with independent-particle optics (80 atoms, 24 k-points, 12-point k-mesh for the optics, 290 bands, k·p interpolation between the k-points): 30 s on 16 vCPUs (AMD EPYC).", "r²SCAN+rVV10 single point with independent-particle optics (80 atoms, 24 k-points, 1 k-point for the optics, 109 empty bands): 23 s on 16 vCPUs (AMD EPYC).", "Together these used 25 vCPU-minutes."]}}